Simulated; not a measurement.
{"formula": "SiSe2", "space_group": "Ibam", "property": "phonon spectrum", "method": {"name": "harmonic phonons by finite displacements in r²SCAN+rVV10", "program": "The DFT code for the forces and phonopy 4.13 for the interpolation, with our own scripts for the force constants and sums", "known_error": "In our tests of r²SCAN on insulators without moments, the highest optical frequency at Γ, without any longitudinal shift, was typically 1.3% from the measured one (91 crystals) and the entropy at 298 K 1.2% (62), with nine in ten within about 6 and 4%, but one soft polar mode was 30% too low."}, "notes": ["The force constants are from frozen waves at 5 distinct wavevectors, on a superlattice that is at least 11 Å across.", "The LO–TO splitting is from Born charges and ε∞ found by perturbation theory with r²SCAN.", "The sums over the modes are given whether or not the crystal survives to each temperature, and leave out anharmonicity and thermal expansion.", "An instability between the calculated wavevectors could be missed, as could a weak one to a uniform strain.", "The Debye temperature is that of a Debye spectrum with the same mean frequency, and can lie far from the usual one, which rests on the sound waves.", "The dispersion's lines are in the reciprocal axes of the conventional cell, and run from Γ up to the wave that doubles the primitive cell. A point with * is interpolated, which is least sure for the lowest branches, and can make a real mode imaginary. At ζ = 0 the longitudinal modes have their shift for that direction.", "Wavevectors q are in the reciprocal axes of the conventional cell. After ≡ comes the shortest equivalent one.", "The remaining notes are on the crystal's structure and ground state.", "A real form can lie above another if it is made at high pressure or temperature. DFT can also misrank two forms, as r²SCAN puts rutile above anatase, and hcp Co above bcc.", "The gap in r²SCAN+rVV10 is typically 20 to 30% too narrow, by our tests."], "caution": "Some of these results are doubtful; see the notes after them.", "structure": {"cell": {"a": 5.998, "b": 9.571, "c": 5.849}, "sites": [["Si", "4a", 0, 0, 0.25], ["Se", "8j", 0.2146, 0.1244, 0]], "relaxed_in": "r²SCAN+rVV10", "starting_structure": "a measured one from the Crystallography Open Database"}, "values": {"has_imaginary_modes": false, "highest_frequency_cm-1": 523, "optical_frequencies_at_gamma_cm-1": [52, 84, 107, 114, 118, 120, 202, 206, 244, 340, 351, 377, 448, 463, 505], "frequencies_at_zone_boundary_cm-1": {"q = (1/2, 1/2, 0)": [18, 22, 38, 53, 77, 104, 113, 115, 117, 205, 207, 245, 340, 351, 377, 453, 477, 510], "q = (0, 0, 1) ≡ (0, 1, 0)": [30, 45, 49, 51, 83, 104, 105, 111, 112, 206, 208, 246, 340, 351, 377, 458, 478, 523], "q = (0, 1/2, 1/2)": [35, 35, 67, 67, 83, 83, 131, 131, 134, 134, 234, 234, 354, 354, 458, 458, 480, 480], "q = (1/2, 0, 1/2)": [45, 45, 63, 63, 81, 81, 131, 131, 133, 133, 234, 234, 354, 354, 466, 466, 471, 471]}, "dispersion_cm-1": {"(ζ, 0, 0)": {"ζ = 0": [0, 0, 0, 52, 84, 108, 114, 118, 120, 202, 206, 244, 340, 351, 377, 448, 475, 505], "ζ = 1/4*": [6, 22, 26, 46, 80, 108, 115, 117, 119, 203, 206, 244, 340, 351, 377, 450, 475, 506], "ζ = 1/2*": [15, 30, 40, 44, 78, 107, 113, 115, 116, 204, 207, 245, 339, 351, 377, 453, 477, 510], "ζ = 3/4*": [26, 34, 45, 51, 83, 105, 107, 113, 113, 206, 208, 246, 339, 351, 377, 456, 478, 518], "ζ = 1": [30, 45, 49, 51, 83, 104, 105, 111, 112, 206, 208, 246, 340, 351, 377, 458, 478, 523]}, "(0, ζ, 0)": {"ζ = 0": [0, 0, 0, 52, 84, 107, 114, 118, 120, 202, 206, 244, 340, 351, 377, 461, 463, 505], "ζ = 1/4*": [12, 16, 16, 52, 84, 107, 114, 116, 118, 203, 206, 244, 340, 350, 377, 460, 465, 508], "ζ = 1/2*": [21, 30, 32, 52, 84, 106, 112, 113, 115, 204, 207, 245, 340, 350, 378, 459, 470, 514], "ζ = 3/4*": [28, 40, 44, 52, 84, 105, 107, 112, 112, 206, 208, 246, 340, 350, 377, 458, 476, 520], "ζ = 1": [30, 45, 49, 51, 83, 104, 105, 111, 112, 206, 208, 246, 340, 351, 377, 458, 478, 523]}, "(0, 0, ζ)": {"ζ = 0": [0, 0, 0, 52, 84, 107, 114, 118, 120, 202, 206, 244, 340, 351, 448, 463, 465, 505], "ζ = 1/4*": [14, 22, 60, 74, 82, 92, 92, 128, 130, 172, 224, 241, 346, 354, 453, 462, 472, 495], "ζ = 1/2*": [24, 39, 72, 73, 75, 82, 128, 132, 133, 136, 234, 234, 353, 356, 459, 463, 464, 491], "ζ = 3/4*": [46, 50, 56, 72, 82, 83, 85, 126, 128, 180, 223, 242, 347, 353, 413, 457, 474, 512], "ζ = 1": [30, 45, 49, 51, 83, 104, 105, 111, 112, 206, 208, 246, 340, 351, 377, 458, 478, 523]}}, "density_of_states": {"bin_width_cm-1": 40, "percent_of_modes": [8, 17, 15, 11, 3, 9, 3, 0, 11, 2, 2, 14, 5, 0]}, "mean_frequency_cm-1": 217, "mean_frequency_by_element_cm-1": {"Si": 369, "Se": 141}, "debye_temperature_of_the_mean_frequency_K": 416, "widest_gap_cm-1": 93, "branch_groups": [{"branches": 12, "range_cm-1": [0, 246], "kinetic_energy_percent": {"Se": 91}}, {"branches": 2, "range_cm-1": [339, 356], "kinetic_energy_percent": {"Si": 82, "Se": 18}}, {"branches": 4, "range_cm-1": [377, 523], "kinetic_energy_percent": {"Si": 83, "Se": 17}}], "zero_point_energy_meV_per_atom": 40.3, "vibrational_free_energy_meV_per_atom": {"50 K": 39, "100 K": 34, "200 K": 13, "298 K": -18, "600 K": -153, "1000 K": -389}, "vibrational_entropy_J_per_K_mol_atoms": {"50 K": 6.4, "100 K": 14.1, "200 K": 25.7, "298 K": 34.1, "600 K": 50.3, "1000 K": 62.8}, "isochoric_heat_capacity_J_per_K_mol_atoms": {"50 K": 8.6, "100 K": 13.9, "200 K": 19.6, "298 K": 22.0, "600 K": 24.1, "1000 K": 24.6}, "isochoric_specific_heat_at_298_K_J_per_g_K": 0.355, "mean_on_site_force_constant_N_per_m": {"Si": 256, "Se": 148}, "rms_displacement_along_one_axis_at_298_K_Å": {"Si": 0.145, "Se": 0.163}, "rms_displacement_along_one_axis_at_0_K_Å": {"Si": 0.053, "Se": 0.052}, "rms_displacement_by_axis_at_298_K_Å": {"Si": {"a": 0.155, "b": 0.158, "c": 0.12}, "Se": {"a": 0.17, "b": 0.177, "c": 0.141}}}, "measured": ["Measured: highest zone-centre phonon 515 cm⁻¹ (bulk chain structure of edge-sharing tetrahedra, Raman).", "Measured on SiSe2 (phase not stated): standard entropy 94 J/(mol K) (298 K).", "Measured on SiSe2 (phase not stated): standard entropy 94.2 J/(mol K) (298 K).", "Measured on SiSe2 (phase not stated): standard entropy 94 J/(mol K), or 31.3 J/(K·mol of atoms) (298 K)."], "ground_state": {"method": "r²SCAN+rVV10", "program": "dft", "energy_above_hull_meV_per_atom": 15, "magnetic_order": "none"}, "notes_on_the_results": {"notes": ["The optical frequencies at Γ are without the shift of the longitudinal modes, which takes none above the highest.", "The zone's boundary is listed only where a wave doubles the cell. The softest mode there has 85% of its kinetic energy on Se and 15% on Si, and moves the atoms mostly along c.", "The displacements are rough, since they rest on long waves that slide layers, chains or molecules past one another.", "The remaining notes are on the crystal's structure and ground state.", "The crystal lies 15 meV per atom above another structure of this formula, one built by analogy with a form of SiS₂, in space group P2_1/c, whose strongest bonds, judged by their lengths, form layers."]}, "run_times": {"this_property": ["r²SCAN+rVV10 single point, 7 runs (6 atoms, 128 k-points): 38 s to 1.8 min each on 4 vCPUs, summing to 8.8 min.", "r²SCAN+rVV10 single point, 19 runs (12 atoms, 64 k-points): 31 to 74 s each on 16 vCPUs, summing to 16 min.", "r²SCAN DFPT permittivity and Born charges with their ground state (6 atoms, 5×5×5 k-mesh, 6×6×6 k-mesh for the field's response in a reduced basis): 2.1 min on 16 vCPUs (Intel Xeon).", "phonopy, phonon spectrum and thermal properties from given force constants (6 atoms): 2 s on 4 vCPUs (AMD EPYC).", "phonopy, phonon density of states from given force constants (6 atoms): 2 s on 4 vCPUs (AMD EPYC).", "phonopy, phonon dispersion from given force constants (6 atoms): 1 s on 4 vCPUs (AMD EPYC).", "Together these used 5.4 vCPU-hours."]}}